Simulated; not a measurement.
{"formula": "Sr2CaTi3O9", "space_group": "Fmm2", "property": "relaxed structure and formation energy", "method": {"name": "r²SCAN", "program": "dft", "known_error": "On oxides and halides in our tests, it missed measured formation enthalpies by 0.07 eV per atom and volumes by 1% on average. Its competing phases and elements may have used any of our builds. Put on one zero, their energies agreed within 0.13 meV per atom in nine of ten, but about one magnetic run in fifty ended in another state."}, "notes": ["A learned potential took the relaxation's first steps, and DFT finished it. No distortion of lower symmetry was looked for, except any that an order of spins or orbitals brings, so the crystal may be unstable against one.", "The hull is built from a list of measured and predicted phases of these elements, in the same method. Most of those were relaxed by a learned potential and then loosely by DFT, which in a few left the potential's cell as it was.", "In our tests the cohesive energies of 22 transition metals missed by 0.4 eV per atom on average, and a compound carries its elements' errors in proportion.", "A label such as Sr1 counts that element's sites, in the structure's order.", "The formation energy is relative to fcc Sr (ferromagnetic in r²SCAN, unlike the real metal; the moments lower that metal by about 8 meV per Sr atom), fcc Ca, ω-Ti (lower in r²SCAN than its usual form) and O₂ molecules.", "The relaxed crystal is itself among the listed phases, one from the Materials Project.", "The gap in r²SCAN is typically 20 to 30% too narrow, by our tests."], "caution": "Some of these results are doubtful; see the notes after them.", "structure": {"cell": {"a": 7.729, "b": 23.17, "c": 7.829}, "sites": [["Sr", "4a", 0, 0, -0.0012], ["Sr", "4a", 0, 0, 0.5], ["Sr", "8c", 0, 0.1676, 0.0068], ["Ca", "8c", 0, 0.1663, 0.5092], ["Ti", "8b", 0.25, 0.25, 0.2598], ["Ti", "16e", 0.2492, 0.0844, 0.7555], ["O", "8b", 0.25, 0.25, 0.0036], ["O", "8c", 0, 0.073, 0.7412], ["O", "8c", 0, 0.0967, 0.2682], ["O", "8c", 0, 0.236, 0.264], ["O", "8d", 0.2187, 0, 0.2501], ["O", "16e", 0.2087, 0.1672, 0.7435], ["O", "16e", 0.2388, 0.0844, 1.0005]], "relaxed_in": "r²SCAN", "before_relaxation": {"source": "a calculated one from the Alexandria database", "space_group": "Fmm2", "cell": {"a": 7.801, "b": 23.366, "c": 7.927}, "sites": [["Sr", "4a", 0, 0, 0], ["Sr", "4a", 0, 0, 0.5001], ["Sr", "8c", 0, 0.1676, 0.0096], ["Ca", "8c", 0, 0.1659, 0.513], ["Ti", "8b", 0.25, 0.25, 0.264], ["Ti", "16e", 0.2488, 0.0843, 0.7599], ["O", "8b", 0.25, 0.25, 0.0024], ["O", "8c", 0, 0.0729, 0.7358], ["O", "8c", 0, 0.0971, 0.2694], ["O", "8c", 0, 0.2358, 0.2633], ["O", "8d", 0.2174, 0, 0.2491], ["O", "16e", 0.2078, 0.1673, 0.7419], ["O", "16e", 0.2354, 0.0844, 0.9982]]}}, "values": {"formation_energy_eV_per_atom": -3.438, "energy_above_hull_meV_per_atom": 13, "cohesive_energy_eV_per_atom": 6.46, "band_gap_eV": 2.49, "gap_is_direct": true, "least_direct_gap_eV": 2.49, "density_g_per_cm3": 4.77, "volume_Å3_per_atom": 11.68, "magnetic_order": "none", "dimensions_of_bonding": 3, "is_polar": true, "nearest_neighbours_Å": {"Ti–O": 1.91, "Ca–O": 2.44, "Sr–O": 2.54}, "neighbours": {"Sr1, Sr2 and Sr3": "12 O at 2.54 to 3.08 Å [SrO₁₂ cuboctahedron]", "Ca": "12 O at 2.44 to 3.07 Å [CaO₁₂ cuboctahedron]", "Ti1 and Ti2": "6 O at 1.91 to 2.01 Å [TiO₆ octahedron, angles 86 to 94°]", "O1": "2 Ti at 1.91 and 2.01 Å (180° apart), 2 Sr at 2.72 Å and 2 Ca at 2.74 Å", "O2": "2 Ti at 1.95 Å (163° apart), 3 Sr (1 at 2.54, 1 at 2.63 and 1 at 3.02 Å) and 1 Ca at 2.82 Å", "O3 and O7": "2 Ti at 1.92 to 2.00 Å (162 to 175° apart), 1 Ca at 2.48 to 2.77 Å and 3 Sr at 2.62 to 3.08 Å", "O4": "2 Ti at 1.96 Å (161° apart), 2 Ca at 2.51 and 3.02 Å and 2 Sr at 2.56 and 2.93 Å", "O5": "2 Ti at 1.97 Å (165° apart) and 4 Sr (2 at 2.59, 1 at 2.92 and 1 at 2.93 Å)", "O6": "2 Ti at 1.95 Å (160° apart), 2 Ca at 2.44 and 3.07 Å and 2 Sr at 2.62 and 2.92 Å"}, "shortest_distances_of_other_pairs_Å": {"Ca–Ti": 3.32, "Sr–Ti": 3.33, "Ti–Ti": 3.84, "Sr–Ca": 3.85, "Sr–Sr": 3.86}, "lowest_mixture_of_other_formulas": [{"formula": "SrTiO3", "space_group": "I4/mcm", "share_of_atoms": 0.667, "formation_energy_eV_per_atom": -3.454, "structure_is_from": "the Materials Project"}, {"formula": "CaTiO3", "space_group": "Pnma", "share_of_atoms": 0.333, "formation_energy_eV_per_atom": -3.447, "structure_is_from": "the Materials Project"}], "energy_above_that_mixture_meV_per_atom": 13}, "notes_on_the_results": {"notes": ["Through its 12 O, Sr1 shares faces with 6 Sr and 8 Ti, and corners with 4 Sr and 8 Ca. Through its 12 O, Sr2 shares faces with 4 Sr, 2 Ca and 8 Ti, and corners with 12 Sr. Through its 12 O, Sr3 shares faces with 1 Sr, 5 Ca and 8 Ti, and corners with 12 Sr. Through its 12 O, Ca shares faces with 6 Sr and 8 Ti, and corners with 4 Sr and 8 Ca. Through its 6 O, Ti1 shares faces with 4 Sr and 4 Ca, and corners with 6 Ti (Ti–O–Ti 160 to 180°). Through its 6 O, Ti2 shares faces with 6 Sr and 2 Ca, and corners with 6 Ti (Ti–O–Ti 160 to 175°).", "Another structure of this formula, one from the Materials Project in space group Pm, lies 2 meV per atom below the crystal, which counts as a tie, and has nearly the same volume.", "No moments survive from a start with parallel spins.", "The band gap is direct, at the zone-boundary point k = (0, 1, 0). The conduction bands are as low at a point near k = (0, 0.33, 0), to within 0.01 eV. Here k is in the reciprocal axes of the conventional cell."]}, "run_times": {"relaxation_and_ground_state": ["The learned potential PET-MAD, first guess at the structure, which DFT may not use (30 atoms): 10 s on 4 vCPUs (Intel Xeon).", "r²SCAN single point (30 atoms, 25 k-points, spin-polarised): 30 s on 4 vCPUs (AMD EPYC).", "r²SCAN single point (30 atoms, 135 k-points): 19 s on 16 vCPUs (AMD EPYC).", "r²SCAN relaxation (30 atoms, 25 k-points, 6 steps): 17 s on 16 vCPUs (AMD EPYC).", "r²SCAN single point with band energies, 2 runs (30 atoms, 25 k-points): 16 s (bands at 23 k-points) and 19 s (bands at 46 k-points) on 16 vCPUs (AMD EPYC).", "r²SCAN single point with band energies (30 atoms, 25 k-points, bands at 7 k-points): 24 s on 4 vCPUs (AMD EPYC).", "Together these used 23 vCPU-minutes."]}}